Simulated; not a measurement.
{"formula": "Gd2SnS5", "space_group": "Pbam", "property": "dielectric response", "method": {"name": "r²SCAN finite displacements for the vibrations and the Born charges, by forces and Berry phases, and PBEsol perturbation theory for the electronic permittivity, at 0 K, in its magnetic order", "program": "dft", "known_error": "In our tests on magnetic insulators, nearly all with a U, PBEsol's electronic permittivity on its own structures was typically 17% above the measured one (17 crystals, whose mean errors ran from 5 to 40%), and in CrN, where it stood in as it does here, both permittivities were about 35% above those of one measured film."}, "notes": ["The values leave out spin–orbit coupling.", "The remaining notes are on the crystal's structure and ground state.", "r²SCAN can choose the wrong magnetic order, or give one to a crystal that really has none."], "caution": "Some of these results are doubtful; see the notes after them.", "structure": {"cell": {"a": 7.794, "b": 11.368, "c": 3.836}, "sites": [["Gd", "4g", 0.0311, 0.327, 0], ["Sn", "2b", 0, 0, 0.5], ["S", "2d", 0, 0.5, 0.5], ["S", "4g", 0.1701, 0.0939, 0], ["S", "4h", 0.1737, 0.8058, 0.5]], "relaxed_in": "r²SCAN", "starting_structure": "a measured one from the Crystallography Open Database"}, "values": {"static_permittivity": null, "electronic_permittivity": null, "ionic_permittivity": null, "refractive_index": null, "principal_refractive_indices": null, "birefringence": null, "reflectance_below_the_gap": null, "electronic_polarisability_Å3_per_formula_unit": null, "static_permittivity_tensor": null, "electronic_permittivity_tensor": null, "born_charges_e": null, "infrared_active_frequencies_cm-1": null, "permittivity_that_each_adds": null, "other_optical_frequencies_cm-1": null, "highest_polar_longitudinal_frequency_cm-1": null}, "ground_state": {"method": "r²SCAN", "program": "dft", "energy_above_hull_meV_per_atom": 2, "magnetic_order": "antiferromagnetic"}, "notes_on_the_results": {"notes": ["Those differ slightly, which adds to the error of any difference between the runs, and can by itself fail a check.", "Perturbation theory here doesn't take r²SCAN with spin, so the electronic permittivity is PBEsol's, on the same structure. HSE06 gave no electronic permittivity. The response to a field didn't converge with the k-points of our usual mesh, and no finer one was run. So PBEsol stood in for HSE06. In our tests PBEsol+U's value was 8 to 34% above HSE06's in seven magnets, and 81% in one with a narrow gap, so it doesn't compare well with another crystal's in HSE06.", "The numbers that follow are only as calculated, and are too unsure to count as results. In PBEsol the gap is only 0.06 eV, under our limit of 0.1 eV, below which the response to a field may not be converged.", "Electronic permittivity ε∞, with the ions held: 14.17 along a, 13.03 along b and 11.63 along c, with a mean of 12.94. Well below the gap and above the vibrations, the mean gives a refractive index of 3.598, and the birefringence is 0.354.", "Born charges in e, as means over directions: Gd +4.10, Sn +4.61 (principal values +3.65, +5.08 and +5.11), S1 −2.91 (principal values −3.76, −3.30 and −1.67), S2 −2.31 (principal values −2.60, −2.38 and −1.97), S3 −2.64.", "Static permittivity, with the ions free and the cell held: 27.7 along a, 24.6 along b and 22.3 along c, with a mean of 24.9. Of the 12.0 that the ions add to the mean permittivity, 2.90 comes from the vibration at 202 cm⁻¹ (kinetic energy 78% S and 12% Sn), 2.35 from that at 175 cm⁻¹ (85% S) and 1.37 from that at 151 cm⁻¹ (75% S, 14% Sn and 10% Gd). The lowest vibration that adds 0.1 or more is at 63 cm⁻¹ (72% Gd, 14% Sn and 14% S), and adds 0.22. The polar vibrations' mean frequency, weighted by what each adds and taken over inverse squares, is 151 cm⁻¹.", "Optical vibrations at Γ, without the longitudinal shift, run from 55 to 341 cm⁻¹, and number 45. The lowest optical vibration's kinetic energy is 91% Gd, and the highest one's 84% S and 13% Sn. With the field that a long polar wave brings, the highest frequency in any direction is 342 cm⁻¹.", "A comparison in PBEsol, on the crystal relaxed again, gave no result. In PBEsol the gap is only 0.06 eV, under our limit of 0.1 eV, below which the response to a field may not be converged. That relaxation, and any run in PBEsol with phonons or Berry phases, count in this record's times, but not in its values.", "The remaining notes are on the crystal's structure and ground state.", "In r²SCAN, a gap as narrow as this crystal's is often half the real one, or less."]}, "run_times": {"this_property": ["r²SCAN finite-difference Γ-point phonons with their ground state (16 atoms, 120 k-points, spin-polarised): 12 min on 16 vCPUs (AMD EPYC).", "r²SCAN single point with Berry-phase polarisation, 17 runs (16 atoms, 200 k-points, spin-polarised): 36 to 67 s each on 16 vCPUs (AMD EPYC), summing to 14 min.", "HSE06 single point (16 atoms, 24 k-points, spin-polarised): 62 s on 16 vCPUs (AMD EPYC).", "HSE06 DFPT permittivity and Born charges with their ground state (16 atoms, 24 k-points, spin-polarised): 42 min on 32 vCPUs (AMD EPYC).", "PBEsol single point, 3 runs (16 atoms, spin-polarised): from 16 s (24 k-points) to 52 s (128 k-points) on 4 vCPUs (AMD EPYC), summing to 1.8 min.", "PBEsol single point (16 atoms, 270 k-points, spin-polarised): 27 s on 16 vCPUs (AMD EPYC).", "PBEsol single point with band energies, 5 runs (16 atoms, spin-polarised): from 16 s (120 k-points, bands at 11 k-points) to 96 s (270 k-points, bands at 121 k-points) on 16 vCPUs (AMD EPYC), summing to 3.4 min.", "PBEsol DFPT permittivity and Born charges with their ground state (16 atoms, 120 k-points, 672-point k-mesh for the field's response in a reduced basis, spin-polarised): 11 min on 16 vCPUs (AMD EPYC).", "PBEsol DFPT permittivity and Born charges with their ground state (16 atoms, 468 k-points, further k-points of its own for the field's response, spin-polarised): 7.6 min on 16 vCPUs (AMD EPYC).", "PBEsol relaxation (16 atoms, 60 k-points, spin-polarised, 6 steps): 19 s on 16 vCPUs (AMD EPYC).", "Together these used 36 vCPU-hours."]}}